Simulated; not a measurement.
{"formula": "BiMoO4", "space_group": "Cmcm", "property": "magnetic moments under pressure", "method": {"name": "r²SCAN+U (U = 2.7 eV on Mo), from cells of slightly less and more volume with the shape and atoms relaxed, at 0 K", "program": "dft", "known_error": "In our tests of r²SCAN on three strongly magnetic metals, the net moment's fall with pressure was within 12% of the measured one in two of them, but three times too small in YFe₂, and in 29 crystals whose d ln m/d ln V was 1 or more, another meta-GGA found no magnetic order in half, and typically differed by a factor of two in the rest."}, "notes": ["The values leave out spin–orbit coupling.", "The remaining notes are on the crystal's structure and ground state.", "r²SCAN+U can choose the wrong magnetic order, or give one to a crystal that really has none.", "A U can give moments to a compound with one d electron that really has none, as it does the metal SrVO₃, and VO₂, whose ions really pair."], "caution": "Some of these results are doubtful; see the notes after them.", "structure": {"cell": {"a": 3.87, "b": 15.139, "c": 5.595}, "sites": [["Bi", "4c", 0, 0.3076, 0.25], ["Mo", "4c", 0, 0.0834, 0.25], ["O", "4a", 0, 0, 0], ["O", "4c", 0, 0.5907, 0.25], ["O", "8f", 0, 0.1877, 0.0149]], "relaxed_in": "r²SCAN+U (U = 2.7 eV on Mo)", "starting_structure": "a calculated one from the Alexandria database"}, "values": {"log_moment_slope_with_log_volume": 0.82, "hydrostatic_bulk_modulus_GPa": 122}, "ground_state": {"method": "r²SCAN+U", "program": "dft", "energy_above_hull_meV_per_atom": 42, "magnetic_order": "ferromagnetic", "kind_of_order_is_decided_in_this_method": false}, "notes_on_the_results": {"notes": ["With 2% less and more volume (steps of 0.02 in ln V), and the shape and atoms relaxed, in the same magnetic order, the pressure changes by +2.51 and −2.35 GPa, which is a bulk modulus of 122 GPa. Each 1% of volume changes a by 0.11%, b by 0.51% and c by 0.38%.", "The integral of the spin density's size, which is 0.25 μB per atom, changes by −1.61% when squeezed and by +1.67% when stretched, so d ln m/d ln V is 0.82. The net moment doesn't change.", "Its elastic constants didn't settle whether the structure is mechanically stable, and these results are for it with its symmetry kept.", "The remaining notes are on the crystal's structure and ground state.", "The magnetic order is undecided, since the lowest states are too close to rank with confidence.", "The crystal comes out as a metal with its U, which suits insulators: a U favours moments, and an order of charges or orbitals that would open a gap can be missed."]}, "run_times": {"this_property": ["r²SCAN+U relaxation in a fixed cell, 6 runs (12 atoms, 560 k-points, spin-polarised): from 20 s (2 steps) to 51 s (5 steps) on 16 vCPUs (AMD EPYC), summing to 3.6 min."]}}